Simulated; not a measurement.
{"formula": "Gd5Si4", "space_group": "Pnma", "property": "orbital make-up of the electronic states", "method": {"name": "r²SCAN, with Löwdin's projections of the states", "program": "our DFT code", "known_error": "In our tests on 61 crystals, our DFT code and VASP agreed within 0.05 eV on a centre and 1 point on a share nine times in ten, but another choice of orbitals often changes a share by 10 to 60% of itself, and typically moves a centre by 0.1 eV, or by 0.3 for an early metal's d and 0.7 for a metal's p."}, "notes": ["Our DFT code projects the states on free atoms' orbitals, made orthogonal by Löwdin's method, and our own script averages over energy, so counts and shares are approximate.", "A shell's centre is the mean energy of the middle 80% of its filled states, over all its element's atoms, and its marks are the means around their 10% and 90% points. Its count includes its share of the bonds, so a formally empty shell has one too.", "r²SCAN puts Gd's filled 4f states about 3 eV too high, and its empty ones too low.", "Energies are from the Fermi level, and states are counted down to −12 eV, or −17 for Gd 5d and Si 3p. A shell may have gaps between its marks, so its centre is a mean and needn't be a level. Weight in a distant band can pull a mark far out, and the centre too.", "Densities of states are of both spins, and are converged to about 5%, except beside narrow peaks and in dips. Those at the Fermi level are averaged over about 0.1 eV, so beside a steep edge they take in its tail.", "The rest of the states lies in shells that aren't named, such as most elements' outer s, or in no orbital, as between the atoms. Most metals' empty p shells aren't projected on, so their neighbours' counts and shares take in part of that weight.", "The d shell of Gd is wide enough to take in part of the neighbours' states, so its weight in the filled states and at the Fermi level can be too high.", "These states are calculated without spin–orbit coupling, which would split Gd 4f.", "The remaining notes are on the crystal's structure and ground state.", "r²SCAN can choose the wrong magnetic order in a metal."], "values": {"filled_shells": {"Gd 5d": {"electrons_per_atom": 2.2, "centre_eV": -1.99, "lower_mark_eV": -6.3, "upper_mark_eV": -0.3}, "Gd 4f": {"electrons_per_atom": 7.0, "centre_eV": -5.19, "lower_mark_eV": -5.5, "upper_mark_eV": -5.0}, "Si 3p": {"electrons_per_atom": 3.0, "centre_eV": -2.23, "lower_mark_eV": -4.7, "upper_mark_eV": -0.9}}, "states_at_the_fermi_level_per_eV_per_atom": 0.35, "mean_states_per_eV_per_atom_in_ranges_from_the_fermi_level": {"−1.5 to 0 eV": 0.65, "−0.3 to 0 eV": 0.42, "0 to 0.3 eV": 0.29, "0 to 1.5 eV": 0.62}, "shares_at_the_fermi_level_percent": {"Gd 5d": 82, "Si 3p": 11, "the rest": 7}, "states_at_the_fermi_level_per_eV_per_atom_of_its_element": {"Gd 5d": 0.51, "Gd 4f": 0.002, "Si 3p": 0.088}}, "structure": {"cell": {"a": 7.553, "b": 14.767, "c": 7.749}, "sites": [["Gd", "4c", 0.1386, 0.25, 0.008], ["Gd", "8d", 0.0339, 0.5983, 0.6837], ["Gd", "8d", 0.186, 0.6223, 0.1798], ["Si", "4c", 0.0189, 0.25, 0.5961], ["Si", "4c", 0.2518, 0.25, 0.3763], ["Si", "8d", 0.1382, 0.041, 0.9748]], "relaxed_in": "r²SCAN", "starting_structure": "a measured one from the Crystallography Open Database"}, "ground_state": {"method": "r²SCAN", "program": "our DFT code", "energy_above_hull_meV_per_atom": 0, "magnetic_order": "ferromagnetic"}, "notes_on_the_results": {"notes": ["Within 1.5 eV of the Fermi level the density of states, per eV and atom and averaged over about 0.1 eV, is highest (1.95) at the upper end of that range. Within 1.5 eV of the Fermi level it is lowest (0.28) at +0.25 eV."]}, "run_times": {"this_property": ["Our DFT code, r²SCAN single point with density of states (36 atoms, 75 k-points, 405-point k-mesh for the density of states, spin-polarised): 10 min on 16 vCPUs (AMD EPYC)."]}}